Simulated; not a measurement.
{"formula": "FeGa3", "space_group": "P4_2/mnm", "property": "point defect", "of": {"defect": "Ge on Ga's site", "site": ["Ga", "8j", 0.3447, 0.3447, 0.2637]}, "method": {"name": "r²SCAN supercell at one k-point, searched from several starting structures in PBEsol, corrected for its size, and set against HSE06's band edges", "program": "VASP 6.6.1, with our DFT code for the band edges and the permittivity, and pydefect 0.10.1 for the correction", "known_error": "Twenty donors' levels were 0.15 eV from measured ones on average, but the seven deeper than 0.1 eV were 0.4 off and the worst 1.4; formation energies were 0.5 eV off for Schottky and Frenkel pairs, nearly all in halides, and a like calculation of neutral oxygen vacancies was 0.8 eV off."}, "notes": ["Charges from +1 to −1 were calculated, in a supercell of 64 atoms whose images lie 10.9 Å apart. There, at one mean-value k-point, away from Γ, VASP relaxed nine defect structures with PBEsol, and then, with r²SCAN, the best at each charge that the defect held. A relaxation stops, often at its first step in the second functional, once it is predicted to gain under 4 meV more in the first or 8 meV in the second, and that gain is counted. One that runs out of steps may have up to 50 meV left. The size correction (after Kumagai and Oba) uses a static permittivity of 37 to 44 by axis. Of two sites it is on the one that is lowest at a charge of +1, by 0.08 eV in PBEsol. Its other charges were started only there, and on another site its levels may differ.", "This method has missed carriers that trap themselves on low-spin Co in its oxides, so it may miss one on Fe here, and a level near a band edge may in truth be deeper.", "Only the nearest neighbours are listed, so longer bonds may be left out. HSE06 may make the gap of a non-magnetic compound of Fe far too wide, as it does pyrite's by over 1 eV, so levels may lie nearer one edge or both than is given. The edges' error also passes into the formation energies of charged states, and of those with a shallow or localised carrier.", "The remaining notes are on the crystal's structure and ground state.", "In an intermetallic compound, boride, carbide or silicide of a transition metal, the gap in r²SCAN can be too wide as well as too narrow."], "caution": "Some of these results are doubtful; see the notes after them.", "values": {"host_band_gap_eV": 0.97, "stable_charges": [1, 0], "transition_levels": [{"charges": "+1/0", "above_valence_band_eV": 0.85, "below_conduction_band_eV": 0.12}], "formation_energy_with_fermi_level_at_valence_band_top_eV": {"+1": -0.45, "0": 0.4}, "formation_energy_with_fermi_level_in_mid_gap_eV": 0.04, "growth_for_these_energies": {"favours_the_defect": "most", "chemical_potentials_from_elements_at_0_K_eV": {"Ge": 0.0, "Ga": -0.09}, "in_equilibrium_with": ["elemental Ge", "solid Fe₃Ga₄ from the Materials Project"]}, "unpaired_electrons": {"+1": 0, "0": 1}}, "structure": {"cell": {"a": 6.185, "c": 6.495}, "sites": [["Fe", "4f", 0.157, 0.157, 0], ["Ga", "4c", 0, 0.5, 0], ["Ga", "8j", 0.3447, 0.3447, 0.2637]], "relaxed_in": "r²SCAN", "starting_structure": "a measured one from the Crystallography Open Database"}, "ground_state": {"method": "r²SCAN", "program": "our DFT code", "energy_above_hull_meV_per_atom": 0, "magnetic_order": "none"}, "notes_on_the_results": {"notes": ["Aligned by the mean electrostatic potential, HSE06's valence-band top lies 0.24 eV below r²SCAN's, and its conduction-band bottom 0.12 eV above r²SCAN's, whose gap is 0.61 eV with the supercell's settings. Unless it is said below, a deep level stays put while those edges move, so its depth changes by that edge's shift.", "At a charge of 0 the electron has a wide orbital made of the band's own states, so that electron's energy is counted from the conduction-band bottom, and moves with it from r²SCAN to HSE06.", "At a charge of +1, it has 3 Fe at 2.32 to 2.41 Å and 3 Ga at 2.73 to 2.82 Å, where Ga had 3 Fe at 2.37 to 2.47 Å and 3 Ga at 2.72 to 2.80 Å. At a charge of 0, with one unpaired electron and 46% of the atoms' spin on two Fe, it has 3 Fe at 2.34 to 2.43 Å and 3 Ga at 2.68 to 2.81 Å, where Ga had 3 Fe at 2.37 to 2.47 Å and 3 Ga at 2.72 to 2.80 Å.", "With the Fermi level at the valence-band top, the formation energy is 1.71 eV at a charge of −1. By these runs that charge is never stable, and in a larger cell the defect may not keep it.", "With the Fermi level less than 0.45 eV above the valence-band top its energy is below zero, so it would form until it had pushed the Fermi level back."]}, "run_times": {"this_property": ["Our DFT code, r²SCAN single point (16 atoms, 36 k-points): 9 s on 4 vCPUs (AMD EPYC).", "Our DFT code, HSE06 single point with band energies (16 atoms, 54 k-points, bands at 3 k-points): 88 s on 16 vCPUs (AMD EPYC).", "Our DFT code, r²SCAN single point with band energies (16 atoms, 5×5×5 k-mesh, bands at 4 k-points): 9 s on 4 vCPUs (AMD EPYC).", "Our DFT code, r²SCAN DFPT Γ-point phonons, permittivity and Born charges with their ground state (16 atoms, 5×5×5 k-mesh, 5×5×5 k-mesh for the density and further k-points of its own for the field's response): 75 s on 16 vCPUs (AMD EPYC).", "pydefect, finite-size charge corrections, 9 runs: 2 to 3 s each on 4 vCPUs (Intel Xeon), summing to 19 s.", "Its runs, timed or not, include those on the perfect crystal, and any on an element, but not those behind its hull of competing phases."]}}